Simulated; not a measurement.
{"formula": "Gd3Ga5O12", "space_group": "Ia-3d", "property": "band gap and magnetic moments under pressure", "method": {"name": "r²SCAN, from cells of slightly less and more volume with the shape and atoms relaxed, at 0 K", "program": "dft", "known_error": "In our tests of r²SCAN on nine mostly stiff crystals without moments, the gap's dE/d ln V was on average 1.0 eV from the measured one and its dE/dP 7 meV per GPa, though a soft crystal's error per GPa can be many times that, and those tests say nothing of a magnet's slopes."}, "notes": ["The remaining notes are on the crystal's structure and ground state.", "The gap in r²SCAN is typically 20 to 30% too narrow, by our tests.", "r²SCAN can choose the wrong magnetic order, or give one to a crystal that really has none."], "caution": "The crystal's structure or ground state is in some doubt; see the notes after the results.", "structure": {"cell": {"a": 12.376}, "sites": [["Gd", "24c", 0.125, 0, 0.25], ["Ga", "16a", 0, 0, 0], ["Ga", "24d", 0.375, 0, 0.25], ["O", "96h", 0.0286, 0.0539, 0.6493]], "relaxed_in": "r²SCAN", "starting_structure": "a measured one from the Crystallography Open Database"}, "values": {"gap_slope_with_pressure_meV_per_GPa": 35.0, "gap_slope_with_log_volume_eV": -6.08, "least_direct_gap_slope_with_log_volume_eV": -6.08, "log_moment_slope_with_log_volume": 0.02, "hydrostatic_bulk_modulus_GPa": 174}, "measured": ["Measured: bulk modulus 168 GPa (garnet, single crystal, from measured elastic constants, Brillouin scattering).", "Measured: bulk modulus 173.02 GPa (garnet, single crystal, 293 K, Hill average of single-crystal constants, adiabatic, ultrasonic pulse).", "Measured: bulk modulus 172 GPa (garnet, single crystal, 298 K, from single-crystal stiffnesses)."], "ground_state": {"method": "r²SCAN", "program": "dft", "energy_above_hull_meV_per_atom": 0, "band_gap_eV": 4.05, "magnetic_order": "antiferromagnetic", "kind_of_order_is_decided_in_this_method": false}, "notes_on_the_results": {"notes": ["With 2% less and more volume (steps of 0.02 in ln V), and the shape and atoms relaxed, in the same magnetic order, the pressure changes by +3.63 and −3.32 GPa, which is a bulk modulus of 174 GPa.", "The r²SCAN gap changes by +121 meV when squeezed and by −122 meV when stretched, so dE/d ln V is −6.08 eV and dE/dP is 35.0 meV per GPa.", "The gap stays direct, so the least direct gap has nearly the same slope.", "The integral of the spin density's size, which is 1.06 μB per atom, changes by −0.04% when squeezed and by +0.04% when stretched, so d ln m/d ln V is 0.02.", "The remaining notes are on the crystal's structure and ground state.", "The magnetic order is undecided, since the lowest states are too close to rank with confidence.", "The gap depends on the order: in r²SCAN and on the same k-points, another state, with a net moment of 7.0 μB per formula unit, has a gap that is 0.07 eV narrower."]}, "run_times": {"this_property": ["r²SCAN relaxation in a fixed cell, 5 runs (80 atoms, 4×4×4 k-mesh, spin-polarised): from 3.1 min (3 steps) to 6.5 min (4 steps) on 16 vCPUs (AMD EPYC), summing to 23 min.", "r²SCAN single point with band energies, 3 runs (80 atoms, 4×4×4 k-mesh, bands at 35 k-points, spin-polarised): 4.4 to 4.8 min each on 16 vCPUs (AMD EPYC), summing to 14 min.", "Together these used 9.7 vCPU-hours."]}}